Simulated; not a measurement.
{"formula": "HfZrO4", "space_group": "P-1", "property": "point defect", "of": {"defect": "N on O's site", "site": ["O", "2i", 0.429, 0.1673, 0.3436]}, "method": {"name": "HSE06 supercell at one k-point, with the atoms relaxed from where r²SCAN left them after a search in PBEsol, and corrected for its size, with r²SCAN's changes of energy in a larger supercell of 144 atoms", "program": "VASP 6.6.1, with our DFT code for the band gap and the permittivities, and pydefect 0.10.1 for the correction", "known_error": "Only two deep acceptors' levels were checked, which were 0.06 and 0.13 eV deeper than measured; those tests had no larger supercell and no relaxation in the hybrid."}, "notes": ["The remaining notes are on the crystal's structure and ground state.", "The gap in r²SCAN is typically 20 to 30% too narrow, by our tests."], "caution": "Some of these results are doubtful; see the notes after them.", "structure": {"cell": {"a": 5.134, "b": 5.204, "c": 5.313, "alpha": 89.89, "beta": 80.57, "gamma": 89.85}, "sites": [["Hf", "2i", 0.223, 0.4588, 0.2084], ["Zr", "2i", 0.2246, 0.0427, 0.7095], ["O", "2i", 0.0505, 0.7553, 0.9783], ["O", "2i", 0.052, 0.7404, 0.4781], ["O", "2i", 0.429, 0.1673, 0.3436], ["O", "2i", 0.4319, 0.3343, 0.8448]], "relaxed_in": "r²SCAN", "starting_structure": "an ordered model of a disordered alloy, made by putting other elements into a structure from the Materials Project or the Crystallography Open Database and relaxing it with the learned potential PET-OMat"}, "values": {"host_band_gap_eV": 5.43, "stable_charges": [3, 2, 1, 0, -1], "further_charges_may_be_stable": true, "transition_levels": [{"charges": "+3/+2", "above_valence_band_eV": 1.55, "below_conduction_band_eV": 3.88}, {"charges": "+2/+1", "above_valence_band_eV": 1.61, "below_conduction_band_eV": 3.82}, {"charges": "+1/0", "above_valence_band_eV": 1.91, "below_conduction_band_eV": 3.52}, {"charges": "0/-1", "above_valence_band_eV": 2.07, "below_conduction_band_eV": 3.36}], "capture_of_a_carrier": {"charge_before": 0, "captures": "electron", "zero_phonon_line_eV": 3.36, "relaxation_energy_eV": 1.18, "mean_phonon_energy_meV": 53, "huang_rhys_factor": 22.2, "classical_barrier_to_nonradiative_capture_eV": 1.0, "emission_peak_if_radiative_eV": 2.18, "emission_width_at_300_K_eV": 0.67}}, "ground_state": {"method": "r²SCAN", "program": "our DFT code", "energy_above_hull_meV_per_atom": 0, "magnetic_order": "none"}, "notes_on_the_results": {"notes": ["Charges from +3 to −1 were calculated, in a supercell of 72 atoms whose images lie 9.5 Å apart. There, at one mean-value k-point, away from Γ, VASP relaxed 105 defect structures with PBEsol, and then, with r²SCAN, the best at each charge that the defect held. A relaxation stops, often at its first step in the second functional, once it is predicted to gain under 4 meV more in the first or 8 meV in the second, and that gain is counted. One that runs out of steps may have up to 50 meV left. The size correction (after Kumagai and Oba) uses a static permittivity of 16 to 21 by axis. Each of three sites of O had its own search through the charges. The numbers here are for the site O3, on which the defect costs least in r²SCAN, to within 0.05 eV, at a charge of +1. Of the four sites that O has, only three were calculated.", "VASP then relaxed the perfect cell and five of the defect's structures in HSE06, on the same lattice. The perfect cell's atoms moved by up to 0.01 Å, which gained 0.03 eV, and the defect's structures were given the same moves beforehand. The valence-band top is the perfect cell's highest level, moved by r²SCAN's step from its k-point to the true top. The gap of 5.43 eV is HSE06's by our DFT code on r²SCAN's structure, plus the 0.05 eV by which relaxing widened it at the cell's k-point. These values leave out spin–orbit coupling, which hardly changes the ground state's gap.", "With r²SCAN, VASP also relaxed the states that are stable or nearly so in a larger supercell, of 144 atoms whose images lie 12.4 Å apart, and corrected them likewise. That changed their energies by +0.04 eV at +3, +0.05 eV at +2, +0.06 eV at +1, 0.00 eV at 0 and 0.00 eV at −1. HSE06 wasn't run in that cell, and its energies at those charges are given the same changes.", "As the Fermi level rises through the gap, the defect's charge goes from +3 to +2, then +1, then 0, then −1. (+3/+2) lies 1.55 eV above the valence-band top and 3.88 eV below the conduction-band bottom. (+2/+1) lies 1.61 eV above the valence-band top and 3.82 eV below the conduction-band bottom. (+1/0) lies 1.91 eV above the valence-band top and 3.52 eV below the conduction-band bottom. (0/−1) lies 2.07 eV above the valence-band top and 3.36 eV below the conduction-band bottom.", "Counting from the valence-band top, the study from r²SCAN's energies, in HSE06's gap of 5.38 eV on r²SCAN's structure, has (+3/+2) at 1.34 eV; (+2/+1) at 1.58 eV; (+1/0) at 1.63 eV; (0/−1) at 2.04 eV.", "At a charge of −1, it has 1 Hf at 2.01 Å and 2 Zr at 2.01 to 2.07 Å, where O had 1 Hf at 2.05 Å and 2 Zr at 2.06 to 2.14 Å. At a charge of 0, with one unpaired electron and 75% of the atoms' spin on one N, it has 1 Hf at 2.10 Å and 2 Zr at 2.12 to 2.19 Å, where O had 1 Hf at 2.05 Å and 2 Zr at 2.06 to 2.14 Å. At a charge of +1, it has 1 O at 1.49 Å, 1 Hf at 2.15 Å and 2 Zr at 2.17 to 2.19 Å, where O had 1 Hf at 2.05 Å and 2 Zr at 2.06 to 2.14 Å, and lies 0.6 Å off the site, and one O atom has moved 0.9 Å towards the defect's site. At a charge of +2, with one unpaired electron and 60% of the atoms' spin on one N, it has 1 O at 1.38 Å, 1 Hf at 2.24 Å and 1 Zr at 2.26 Å, where O had 1 Hf at 2.05 Å and 2 Zr at 2.06 to 2.14 Å, and lies 0.7 Å off the site, and one O atom has moved 1.0 Å towards the defect's site. At a charge of +3, it has 2 O at 1.44 to 1.49 Å and 1 Hf at 2.21 Å, where O had 1 Hf at 2.05 Å and 2 Zr at 2.06 to 2.14 Å, and lies 0.9 Å off the site, and one O atom has moved 1.1 Å towards the defect's site.", "The defect's own relaxation in HSE06 gained 0.01 eV at +3, 0.02 eV at +2, 0.01 eV at +1, 0.01 eV at 0 and 0.00 eV at −1.", "At a charge of 0 the defect can capture an electron from the conduction-band bottom, which frees 3.36 eV. The atoms then move, by 2.3 amu^½ Å in mass-weighted distance, and give 1.18 eV to phonons, so the emission peaks at 2.18 eV. Of that relaxation, 0.35 eV is the correction for the cell's size, mostly for the ions' polarisation beyond it. The motion and its forces are only those within the cell. By the forces that set off that motion, the phonons' mean energy is 53 meV, and so the Huang–Rhys factor is 22. That makes the band 0.59 eV wide at half its height in the cold, and 0.67 eV at 300 K. The two states' parabolas cross 1.0 eV up, which is the classical barrier to capture without light. Any error in HSE06's gap passes into these energies. Stiff modes rule the phonons' mean energy, so the Huang–Rhys factor is a lower bound. In our one test, HSE06 put the emission of C in GaN 0.6 eV too low.", "The levels on the other sites are only for information, and are from r²SCAN's energies in the first supercell, counted from HSE06's valence-band top. On O1 it costs 0.48 eV less in mid-gap, and has (+3/+1) at 1.28 eV; (+1/0) at 1.43 eV; (0/−1) at 1.43 eV. On O2 it costs 0.43 eV less in mid-gap, and has (+3/+1) at 1.41 eV; (+1/0) at 1.42 eV; (0/−1) at 1.52 eV.", "No charge more positive than +3 was calculated, though it may reach one, so a level may be missing. Only the nearest neighbours are listed, so longer bonds may be left out. An element's sites are numbered in the order in which the structure lists them.", "The charges +2 and 0 are stable by 0.08 eV at most, which is within this method's error, so they may not all be stable. HSE06 often makes so wide a gap too narrow, by a few tenths of an eV or, in the widest, by over 2 eV, so levels may lie further from one edge or both than is given, and one just inside the true gap may be missed."]}, "run_times": {"this_property": ["Our DFT code, r²SCAN single point (12 atoms, 72 k-points): 6 s on 4 vCPUs (AMD EPYC).", "Our DFT code, HSE06 single point with band energies (12 atoms, 48 k-points, bands at 5 k-points): 41 s on 16 vCPUs (AMD EPYC).", "Our DFT code, r²SCAN single point with band energies (12 atoms, 160 k-points, bands at 4 k-points): 9 s on 4 vCPUs (AMD EPYC).", "Our DFT code, r²SCAN DFPT Γ-point phonons, permittivity and Born charges with their ground state (12 atoms, 72 k-points, further k-points of its own for the field's response): 25 s on 16 vCPUs (AMD EPYC).", "pydefect, finite-size charge corrections, 117 runs: 2 to 3 s each on 4 vCPUs, summing to 4.0 min.", "Its runs, timed or not, include those on the perfect crystal, and the semilocal search for the defect's structures."]}}